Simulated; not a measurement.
{"formula": "BaAl4S7", "space_group": "Pmn2_1", "property": "electronic permittivity and Born charges", "method": {"name": "HSE06 perturbation theory, with the ions held, on the structure from r²SCAN", "program": "dft", "known_error": "In our tests of HSE06 on 19 crystals without moments, the electronic permittivity was typically 2% from the measured one, and at worst 35% too low."}, "notes": ["Those differ slightly, which adds to the error of any difference between the runs, and can by itself fail a check.", "The indices and the reflectance, at normal incidence, hold well below the gap and above the vibrations, and the polarisability is by Clausius and Mossotti's relation. A single permittivity is a mean over directions, and the single index and the reflectance follow from the mean electronic permittivity. The principal indices are listed lowest first, and the birefringence is their spread.", "Tensors have x along a and y in the plane of a and b, and a Born tensor is that of the atom at its site's listed position, with a row for each direction of the field. An element's sites are numbered in the structure's order.", "The structure's stability wasn't tested in HSE06.", "The remaining notes are on the crystal's structure and ground state.", "The gap in r²SCAN is typically 20 to 30% too narrow, by our tests."], "caution": "Some of these results are doubtful; see the notes after them.", "values": {"electronic_permittivity": 4.47, "refractive_index": 2.11, "principal_refractive_indices": [2.113, 2.114, 2.117], "birefringence": 0.004, "reflectance_below_the_gap": 0.128, "electronic_polarisability_Å3_per_formula_unit": 35.4, "electronic_permittivity_tensor": [[4.47, 0, 0], [0, 4.46, 0], [0, 0, 4.48]], "born_charges_e": [{"site": "Ba", "mean": 2.98, "tensor": [[2.98, 0, 0], [0, 2.93, 0], [0, -0.03, 3.03]]}, {"site": "Al1", "mean": 2.55, "tensor": [[2.52, -0.36, -0.25], [0.12, 2.64, -0.18], [0.24, 0.08, 2.48]]}, {"site": "Al2", "mean": 2.53, "tensor": [[2.55, 0.09, -0.2], [-0.35, 2.37, 0.14], [0.36, -0.11, 2.67]]}, {"site": "S1", "mean": -1.9, "tensor": [[-2.49, 0, 0], [0, -1.55, -0.22], [0, -0.31, -1.65]]}, {"site": "S2", "mean": -1.88, "tensor": [[-1.81, 0.38, 0.17], [0.47, -2.28, 0.14], [0.05, 0.15, -1.55]]}, {"site": "S3", "mean": -1.86, "tensor": [[-1.89, -0.17, 0.43], [-0.24, -1.58, 0.28], [0.4, 0.22, -2.11]]}, {"site": "S4", "mean": -1.88, "tensor": [[-1.61, -0.43, 0.31], [-0.35, -1.85, -0.22], [0.4, -0.17, -2.18]]}]}, "structure": {"cell": {"a": 14.908, "b": 6.253, "c": 5.924}, "sites": [["Ba", "2a", 0, 0.1566, 0], ["Al", "4b", 0.1194, 0.6711, 0.4009], ["Al", "4b", 0.2479, 0.1848, 0.4179], ["S", "2a", 0, 0.856, 0.5152], ["S", "4b", 0.1168, 0.3283, 0.5058], ["S", "4b", 0.1193, 0.6939, 0.0232], ["S", "4b", 0.2511, 0.1672, 0.0286]], "relaxed_in": "r²SCAN", "starting_structure": "a measured one from the Crystallography Open Database"}, "ground_state": {"method": "r²SCAN", "program": "dft", "energy_above_hull_meV_per_atom": 0, "magnetic_order": "none"}, "notes_on_the_results": {"notes": ["The field's k-mesh was a little too coarse. So HSE06's response is corrected by two thirds of the change that r²SCAN shows from that mesh to a converged one, since HSE06's electronic permittivity changed by about that share in our tests. Uncorrected, the mean electronic permittivity is 4.43."]}, "run_times": {"this_property": ["HSE06 single point (24 atoms, 9 k-points): 14 s on 16 vCPUs (AMD EPYC).", "HSE06 DFPT permittivity and Born charges with their ground state (24 atoms, 9 k-points): 6.6 min on 32 vCPUs (AMD EPYC).", "r²SCAN DFPT permittivity and Born charges with their ground state (24 atoms, 9 k-points): 47 s on 16 vCPUs (AMD EPYC).", "r²SCAN DFPT permittivity and Born charges with their ground state (24 atoms, 18 k-points, 18-point k-mesh for the density and further k-points of its own for the field's response): 18 s on 16 vCPUs (AMD EPYC).", "Together these used 3.9 vCPU-hours."]}}